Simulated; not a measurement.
{"material": "amorphous SiO₂/largely crystalline HfO₂ with an oxide layer of 50% Hg and 50% Mo", "family": "dipole layers between amorphous silica and largely crystalline hafnia", "design": {"dopant": "Mo", "codopant": "Hg", "share": 50}, "added_cations_1e14_per_cm2": {"Hg": 3.63, "Mo": 3.63}, "method": "Learned potentials made this structure. NEP89 quenched the two films, and PET-MAD relaxed them, and then, with every mass set to 25 u, melted the middle of the stack at 5000 K, held it at 3200 K for 4.5 ps, cooled it to 1400 K in 9 ps and then to 100 K, and relaxed it. r²SCAN at 500 eV (PAW, Γ point, dipole correction) then relaxed it for up to 12 steps, towards 0.12 eV/Å. Atoms tagged 0 stayed where the potentials put them, and those tagged 2 moved as one body. The undoped stacks' and crystalline oxides' values were calculated beforehand in the DFT code, with the same PAW files. A threshold shift is the vacuum step of a blank, which is the same stack with a layer of HfO₂, less this stack's.", "check_against_measurements": "This method missed its check: for six elements, differences between mean shifts were 0.32 V off, where 0.25 was allowed and predicting no change gives 0.44. That supports a large change's direction, and not its size. The other quantities are unchecked. No measured shift was compared for Hg. No measured shift was compared for Mo.", "limits": "There is no silicon channel, gate metal or fixed charge, and the layer was put at the interface by hand. The potentials have no explicit long-range electrostatics. PET-MAD's energies favour large dipoles more than r²SCAN's do, so it probably exaggerates differences between layers. The slab's free faces can set its gap. The melt's height is fixed by an assumed volume for each oxide, which the added thickness mostly repeats.", "note": "This is one small glass. Its step scatters from glass to glass by 0.6 to 1.2 V, depending on the layer, so only the mean of many is a prediction. A state's shares are as the DFT code divides it among the atoms, and another division would give other shares.", "zero_of_the_shifts": "The blank only adds HfO₂ to HfO₂, which should shift nothing, yet its vacuum step lies 0.26 ± 0.05 V from that of the stack with no layer, for an unknown cause. So the zero of these shifts is unsure by about that much, and those from the blank were mostly more negative than the measured ones.", "threshold_shift_of_all_cells_V": {"mean": -0.669, "standard_error": 0.073, "cells": 98, "mean_from_the_stack_with_no_layer": -0.416}, "r2SCAN": {"vacuum_step_hafnia_less_silica_eV": -1.317, "slab_gap_eV": 1.12, "highest_filled_state_shares": {"O": 0.85, "Si": 0.01, "Hf": 0.0, "Mo": 0.0, "Hg": 0.14}, "lowest_empty_state_shares": {"O": 0.35, "Si": 0.0, "Hf": 0.02, "Mo": 0.62, "Hg": 0.0}, "threshold_shift_V": -0.022, "largest_force_left_eV_per_angstrom": 0.076, "dopants": {"Hg": {"effective_coordination_number": 2.0, "oxygen_bond_angstrom": 1.98, "share_of_its_oxygens_on_Si": 0.86, "share_of_its_oxygens_on_Hf": 0.0}, "Mo": {"effective_coordination_number": 4.02, "oxygen_bond_angstrom": 1.804, "share_of_its_oxygens_on_Si": 0.12, "share_of_its_oxygens_on_Hf": 0.44}}, "Si_O_Si_bridges": 41, "oxygens_on_one_Si": 14, "O_O_bonds": 0}, "structure_from_the_learned_potentials": {"cell_angstrom": [10.5, 10.5, 30.0], "elements": "O Si O O O O Si O O O Si O O O Si O O Si O Si O Si O O O Si O Si Si O Si Si O O O O Si O O O O O Si O O O O O Si Si Si Si O O O O O O O O Si O O Si Si Si O O Si O Si O Hf O O O Hf Hf Hf O O O Hf Hf O O O Hf Hf O O Hf O O O O Hf O O Hf Hf Hf O O O O O O Hf O Hf O O O O O Hf O Hf Hf O Hf O Hf O O O O O O Hf O Hf O O O O O Hf Hf O O O O O O Mo O Hg O Mo Hg O O O Mo O O Mo O O O O O O Hg O Hg", "tags": "101011110110010110111010100010111101110000100001001010100100000101101100222222211122122112121111122112221122211121212121212121212211221212111211111111111111111111111111", "positions_angstrom": [[8.853, 8.66, 11.635], [9.276, 6.598, 8.852], [3.381, 0.182, 11.716], [2.996, 5.014, 5.135], [9.081, 0.006, 13.461], [6.862, 7.046, 12.055], [6.186, 5.325, 18.032], [7.868, 0.681, 11.245], [1.563, 6.036, 6.866], [8.811, 6.291, 10.366], [2.793, 0.737, 13.14], [9.256, 2.443, 7.419], [2.486, 1.594, 8.859], [4.822, 7.633, 13.699], [8.118, 1.306, 7.308], [4.796, 8.452, 11.22], [4.29, 4.005, 11.846], [5.619, 5.34, 8.406], [5.511, 0.183, 10.283], [4.17, 9.805, 10.545], [8.102, 6.931, 15.243], [3.418, 9.474, 7.389], [8.351, 10.464, 17.04], [8.483, 7.932, 8.333], [10.165, 2.417, 13.061], [4.455, 5.193, 5.838], [5.246, 6.572, 5.475], [1.819, 4.564, 6.202], [3.847, 0.346, 16.045], [4.248, 5.209, 7.496], [10.35, 0.99, 13.788], [1.278, 2.382, 9.646], [2.068, 4.969, 12.845], [0.391, 7.154, 15.188], [0.328, 7.123, 8.798], [6.865, 4.437, 12.314], [5.749, 8.16, 12.501], [1.944, 3.188, 10.874], [0.644, 3.569, 8.706], [4.739, 2.2, 7.552], [10.146, 8.079, 6.424], [4.772, 8.794, 6.813], [8.422, 7.085, 11.715], [6.522, 4.073, 7.887], [7.016, 1.912, 6.274], [3.622, 9.763, 8.992], [6.17, 6.789, 7.934], [6.219, 2.675, 10.564], [5.922, 2.996, 6.796], [5.887, 7.631, 6.56], [6.715, 1.196, 10.194], [8.675, 8.676, 6.908], [2.176, 8.41, 10.816], [8.685, 10.321, 6.957], [0.171, 1.271, 10.049], [0.257, 4.085, 6.099], [2.465, 3.141, 6.723], [3.048, 7.614, 19.625], [2.119, 8.528, 7.242], [7.323, 1.287, 8.723], [10.026, 3.853, 7.552], [3.101, 0.407, 6.656], [5.366, 3.873, 5.536], [5.749, 4.082, 11.194], [0.922, 7.451, 7.305], [8.097, 9.976, 12.31], [9.326, 6.294, 12.883], [9.201, 5.213, 7.953], [2.747, 3.642, 12.2], [5.568, 5.21, 10.002], [3.167, 1.871, 7.404], [7.318, 8.254, 6.07], [9.652, 2.531, 23.336], [8.297, 9.535, 24.796], [3.046, 6.031, 24.806], [8.296, 6.03, 24.798], [9.664, 6.03, 23.329], [6.995, 4.278, 24.435], [9.664, 9.532, 23.327], [9.695, 0.913, 19.206], [9.795, 9.87, 21.252], [1.549, 0.534, 18.548], [1.75, 7.78, 24.436], [7.001, 7.781, 24.427], [10.112, 6.121, 21.223], [8.238, 0.795, 22.846], [5.847, 2.533, 24.864], [10.296, 0.612, 17.273], [6.192, 8.037, 20.429], [2.988, 4.273, 22.855], [9.985, 4.438, 19.219], [1.742, 0.783, 24.443], [2.044, 5.604, 20.741], [1.826, 9.53, 20.636], [2.272, 6.991, 17.141], [4.426, 9.582, 21.165], [3.322, 9.603, 19.066], [0.594, 2.531, 24.865], [5.517, 4.278, 23.051], [2.671, 2.389, 18.298], [0.631, 4.112, 20.858], [4.412, 6.031, 23.333], [0.268, 4.278, 23.053], [5.856, 6.036, 24.856], [8.435, 2.8, 17.341], [6.896, 9.802, 21.175], [3.0, 7.783, 22.852], [5.516, 0.785, 23.051], [4.4, 2.532, 23.342], [5.633, 5.033, 16.556], [0.754, 0.738, 20.543], [4.779, 5.867, 21.24], [5.857, 9.53, 24.857], [6.647, 8.445, 16.838], [5.527, 7.783, 23.039], [0.357, 9.181, 16.951], [6.995, 0.784, 24.434], [4.689, 2.672, 21.286], [4.411, 9.533, 23.335], [8.286, 0.676, 20.662], [3.038, 2.534, 24.824], [1.43, 7.546, 20.978], [8.239, 4.272, 22.847], [6.276, 4.128, 21.051], [0.605, 6.034, 24.86], [5.565, 4.239, 19.133], [3.046, 9.534, 24.807], [7.121, 2.318, 20.967], [0.268, 0.785, 23.052], [2.987, 0.795, 22.856], [3.758, 5.701, 19.515], [7.313, 5.917, 20.722], [1.743, 4.278, 24.442], [8.288, 2.533, 24.815], [2.891, 4.323, 18.402], [0.279, 7.782, 23.043], [7.887, 8.106, 19.394], [8.252, 7.783, 22.842], [5.403, 0.851, 20.628], [8.848, 6.406, 19.544], [5.38, 9.272, 18.919], [0.604, 9.528, 24.858], [9.907, 6.118, 17.278], [0.553, 2.838, 17.408], [3.242, 1.77, 16.509], [1.219, 0.289, 13.208], [6.657, 10.015, 17.466], [2.835, 2.356, 13.198], [2.093, 6.717, 11.842], [0.347, 7.535, 19.172], [0.666, 7.466, 17.318], [0.902, 9.93, 10.476], [10.466, 1.102, 15.386], [9.928, 2.414, 21.293], [3.354, 9.659, 17.032], [9.502, 6.172, 14.733], [7.809, 5.285, 18.111], [3.576, 0.141, 14.445], [9.637, 3.968, 17.38], [9.56, 4.47, 15.453], [6.888, 0.706, 19.072], [5.508, 0.418, 16.352], [1.747, 2.579, 20.239], [6.664, 9.476, 12.884], [3.982, 1.087, 19.212], [5.28, 6.401, 15.172], [5.464, 6.66, 18.695], [8.471, 3.31, 12.627]]}, "structure_after_r2SCAN": {"cell_angstrom": [10.5, 10.5, 30.0], "elements": "O Si O O O O Si O O O Si O O O Si O O Si O Si O Si O O O Si O Si Si O Si Si O O O O Si O O O O O Si O O O O O Si Si Si Si O O O O O O O O Si O O Si Si Si O O Si O Si O Hf O O O Hf Hf Hf O O O Hf Hf O O O Hf Hf O O Hf O O O O Hf O O Hf Hf Hf O O O O O O Hf O Hf O O O O O Hf O Hf Hf O Hf O Hf O O O O O O Hf O Hf O O O O O Hf Hf O O O O O O Mo O Hg O Mo Hg O O O Mo O O Mo O O O O O O Hg O Hg", "tags": "101011110110010110111010100010111101110000100001001010100100000101101100222222211122122112121111122112221122211121212121212121212211221212111211111111111111111111111111", "positions_angstrom": [[8.783, 8.722, 11.569], [9.276, 6.598, 8.852], [3.293, 0.241, 11.624], [2.996, 5.014, 5.135], [9.061, 0.048, 13.415], [6.797, 7.121, 12.005], [6.096, 5.526, 17.761], [7.843, 0.759, 11.24], [1.563, 6.036, 6.866], [8.77, 6.312, 10.354], [2.74, 0.798, 13.056], [9.256, 2.443, 7.419], [2.486, 1.594, 8.859], [4.695, 7.736, 13.562], [8.118, 1.306, 7.308], [4.781, 8.558, 11.128], [4.274, 4.079, 11.876], [5.619, 5.34, 8.406], [5.472, 0.342, 10.276], [4.179, 9.925, 10.502], [8.081, 7.261, 15.128], [3.418, 9.474, 7.389], [8.282, 10.546, 16.874], [8.483, 7.932, 8.333], [10.137, 2.457, 12.836], [4.455, 5.193, 5.838], [5.246, 6.572, 5.475], [1.819, 4.564, 6.202], [3.798, 0.554, 15.88], [4.248, 5.209, 7.496], [10.303, 1.089, 13.662], [1.289, 2.398, 9.644], [1.991, 4.979, 12.849], [0.399, 7.407, 14.942], [0.328, 7.123, 8.798], [6.834, 4.54, 12.33], [5.693, 8.251, 12.425], [1.99, 3.242, 10.821], [0.644, 3.569, 8.706], [4.739, 2.2, 7.552], [10.146, 8.079, 6.424], [4.772, 8.794, 6.813], [8.358, 7.15, 11.668], [6.522, 4.073, 7.887], [7.016, 1.912, 6.274], [3.622, 9.763, 8.992], [6.17, 6.789, 7.934], [6.243, 2.781, 10.557], [5.922, 2.996, 6.796], [5.887, 7.631, 6.56], [6.717, 1.299, 10.191], [8.675, 8.676, 6.908], [2.019, 8.376, 10.807], [8.685, 10.321, 6.957], [0.177, 1.304, 10.056], [0.257, 4.085, 6.099], [2.465, 3.141, 6.723], [2.926, 7.93, 19.412], [2.119, 8.528, 7.242], [7.323, 1.287, 8.723], [10.026, 3.853, 7.552], [3.101, 0.407, 6.656], [5.366, 3.873, 5.536], [5.726, 4.163, 11.212], [0.922, 7.451, 7.305], [8.058, 10.035, 12.275], [9.255, 6.397, 12.855], [9.201, 5.213, 7.953], [2.724, 3.7, 12.182], [5.54, 5.258, 10.0], [3.167, 1.871, 7.404], [7.318, 8.254, 6.07], [9.457, 2.876, 23.051], [8.102, 9.88, 24.512], [2.851, 6.376, 24.522], [8.101, 6.376, 24.513], [9.47, 6.375, 23.045], [6.8, 4.624, 24.151], [9.469, 9.878, 23.043], [9.584, 1.238, 18.961], [9.618, 10.206, 20.982], [1.44, 0.785, 18.344], [1.555, 8.126, 24.152], [6.806, 8.127, 24.143], [9.971, 6.455, 20.941], [8.043, 1.14, 22.562], [5.652, 2.878, 24.58], [10.188, 0.764, 17.086], [6.123, 8.344, 20.2], [2.793, 4.619, 22.571], [9.844, 4.756, 18.954], [1.547, 1.128, 24.159], [1.902, 5.899, 20.418], [1.635, 9.812, 20.406], [2.303, 7.181, 16.988], [4.239, 9.98, 20.883], [3.19, 9.907, 18.894], [0.399, 2.876, 24.581], [5.322, 4.624, 22.767], [2.548, 2.658, 18.023], [0.497, 4.433, 20.598], [4.217, 6.377, 23.049], [0.074, 4.624, 22.768], [5.662, 6.382, 24.571], [8.236, 3.01, 17.202], [6.746, 10.108, 20.931], [2.806, 8.129, 22.567], [5.321, 1.13, 22.767], [4.205, 2.878, 23.058], [5.608, 5.076, 16.301], [0.611, 1.056, 20.319], [4.658, 6.21, 20.939], [5.663, 9.875, 24.573], [6.423, 8.667, 16.537], [5.332, 8.128, 22.755], [0.44, 9.405, 16.697], [6.8, 1.129, 24.15], [4.531, 3.031, 21.011], [4.217, 9.878, 23.051], [8.13, 1.014, 20.372], [2.843, 2.879, 24.54], [1.271, 7.837, 20.698], [8.044, 4.618, 22.563], [6.159, 4.467, 20.819], [0.41, 6.38, 24.576], [5.53, 4.484, 18.902], [2.851, 9.88, 24.523], [6.97, 2.651, 20.719], [0.073, 1.131, 22.768], [2.792, 1.14, 22.572], [3.636, 6.025, 19.204], [7.209, 6.257, 20.436], [1.548, 4.624, 24.158], [8.094, 2.878, 24.531], [2.859, 4.567, 18.129], [0.084, 8.127, 22.758], [7.772, 8.425, 19.082], [8.057, 8.129, 22.558], [5.26, 1.224, 20.375], [8.726, 6.714, 19.249], [5.287, 9.494, 18.691], [0.409, 9.874, 24.574], [9.937, 6.267, 16.875], [0.388, 3.092, 17.193], [3.125, 1.974, 16.256], [1.175, 0.344, 13.17], [6.544, 10.187, 17.262], [2.787, 2.407, 13.156], [1.943, 6.716, 11.84], [0.228, 7.742, 18.814], [0.688, 7.667, 16.981], [0.852, 9.945, 10.459], [10.36, 1.352, 15.244], [9.768, 2.751, 21.018], [3.295, 9.894, 16.875], [9.44, 6.387, 14.7], [7.733, 5.587, 17.808], [3.592, 0.208, 14.304], [9.448, 4.163, 17.166], [9.266, 4.611, 15.257], [6.746, 0.992, 18.826], [5.45, 0.697, 16.192], [1.583, 2.894, 19.951], [6.621, 9.544, 12.848], [3.874, 1.402, 18.938], [5.194, 6.457, 14.964], [5.339, 6.876, 18.332], [8.451, 3.416, 12.558]]}, "run_times": ["melt and quench of 2 cells with the learned potential PET-MAD, 64 runs (168 atoms): 3,523 to 6,731 s each on 4 vCPUs (AMD EPYC, Intel Xeon).", "r²SCAN relaxation, 121 runs (168 atoms): 166 to 1,417 s each on 16 vCPUs (AMD EPYC, Intel Xeon).", "HSE06 single point, 3 runs (168 atoms): 482 to 1,076 s each on 16 vCPUs (AMD EPYC, Intel Xeon)."]}